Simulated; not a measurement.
{"formula": "Ni6Cu5Sn", "space_group": "Cmmm", "property": "electric field gradients and quadrupole couplings", "method": {"name": "r²SCAN", "program": "our DFT code", "known_error": "In our tests on 74 crystals, none a known magnet or with a U, 83 quadrupole couplings lay typically 10% from the measured ones, but small ones can be far off, and in four salts with nearly degenerate d orbitals Fe's Mössbauer splittings were mostly 1.6 to 3 times too large."}, "notes": ["The gradients are for atoms at rest. Vzz is the tensor's principal value of largest size. A coupling is the size of eQVzz/h, for the isotope's tabulated quadrupole moment Q (Stone, IAEA, INDC(NDS)-0833, 2021). A site's number counts its element's sites in the structure's order.", "Spin–orbit coupling is left out, which can move the gradients at and beside Sn. In our tests it moved some heavy elements' by next to nothing, and Bi's in Bi₂Se₃ by over half.", "The gradients are those of the magnetic state, whose order, uneven filling of the orbitals or slight distortion can give a site a gradient or an asymmetry that the structure's symmetry forbids. Where it makes a site's atoms differ, the largest is given. An NQR line leaves out the hyperfine field of that order, which would split it."], "caution": "Some of these results are doubtful; see the notes after them.", "values": {"sites": {"Ni1": {"Vzz_1e21_V_per_m2": -2.17, "asymmetry": 0.28, "isotope": "61Ni", "quadrupole_coupling_size_MHz": 8.51, "highest_NQR_line_MHz": 4.31}, "Ni2": {"Vzz_1e21_V_per_m2": 1.41, "asymmetry": 0.31, "isotope": "61Ni", "quadrupole_coupling_size_MHz": 5.54, "highest_NQR_line_MHz": 2.82}, "Cu1": {"Vzz_1e21_V_per_m2": -0.5, "asymmetry": 0.42, "Vzz_axis": "along b", "isotope": "63Cu", "quadrupole_coupling_size_MHz": 2.64, "highest_NQR_line_MHz": 1.36}, "Cu2": {"Vzz_1e21_V_per_m2": 0.41, "asymmetry": 0.98, "isotope": "63Cu", "quadrupole_coupling_size_MHz": 2.2, "highest_NQR_line_MHz": 1.26}, "Cu3": {"Vzz_1e21_V_per_m2": -1.64, "asymmetry": 0.34, "Vzz_axis": "along c", "isotope": "63Cu", "quadrupole_coupling_size_MHz": 8.74, "highest_NQR_line_MHz": 4.45}, "Sn": {"Vzz_1e21_V_per_m2": -6.12, "asymmetry": 0.1}}}, "structure": {"cell": {"a": 3.697, "b": 11.052, "c": 6.785}, "sites": [["Ni", "4k", 0, 0, 0.2396], ["Ni", "8n", 0, 0.3303, 0.241], ["Cu", "2b", 0.5, 0, 0], ["Cu", "4i", 0, 0.1664, 0], ["Cu", "4j", 0, 0.1746, 0.5], ["Sn", "2c", 0.5, 0, 0.5]], "relaxed_in": "r²SCAN", "starting_structure": "a calculated one from the Alexandria database"}, "ground_state": {"method": "r²SCAN", "program": "our DFT code", "energy_above_hull_meV_per_atom": 66, "magnetic_order": "ferromagnetic", "kind_of_order_is_decided_in_this_method": false}, "notes_on_the_results": {"notes": ["At Cu1, a coarser mesh of k-points changes the gradient by 7%.", "At Cu2, a coarser mesh of k-points changes the gradient by 6%.", "By Löwdin's projections, Cu1's d orbitals hold 9.75 electrons, and dxy + dx²−y² − (dxz + dyz)/2 − dz² is −0.01, with z along the axis of Vzz; Cu2's d orbitals hold 9.75 electrons, and dxy + dx²−y² − (dxz + dyz)/2 − dz² is 0.00, with z along the axis of Vzz; Cu3's d orbitals hold 9.74 electrons, and dxy + dx²−y² − (dxz + dyz)/2 − dz² is −0.01, with z along the axis of Vzz. These counts move charge from anions to cations, so they compare only between sites with like neighbours, and to about 0.03 electron. A positive imbalance makes Vzz more positive, but uneven p orbitals, which aren't counted, often outweigh it.", "The gradient at Ni1 and Ni2 is less sure than the known error says. In our repeats of gradients over 0.3 × 10²¹ V/m² that passed our other checks, our DFT code's and VASP's sizes differed by over a quarter at 17 of 48 sites of Ni and 12 of 44 of Ir, against 4% of all others.", "At Ni1, Ni2 and Sn, a coarser mesh of k-points may change the gradient by up to a quarter, or by 0.04 × 10²¹ V/m² where it is small.", "Where the asymmetry is near 1, Vzz's sign and axis say little.", "The remaining notes are on the crystal's structure and ground state.", "The magnetic order is undecided, since the lowest states are too close to rank with confidence. DFT often gives a metal weak moments that the real one lacks, so this one's may not be real."]}, "run_times": {"this_property": ["Our DFT code, r²SCAN single point with electric field gradients, 2 runs (12 atoms, spin-polarised): 2.2 min (750 k-points) and 3.4 min (1,344 k-points) on 16 vCPUs (Intel Xeon).", "Our DFT code, r²SCAN single point (12 atoms, 750 k-points, spin-polarised): 96 s on 16 vCPUs (AMD EPYC).", "Together these used 1.9 vCPU-hours."]}}